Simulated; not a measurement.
{"material": "amorphous La₀.₉Ga₀.₁O₁.₅ on GaN", "family": "amorphous insulators on GaN and silicon carbide", "design": {"channel": "GaN", "host": "La", "guest": "Ga", "share": 0.1, "nitrogen": 0}, "what": "one periodic stack of amorphous La₀.₉Ga₀.₁O₁.₅ and GaN(0001), with two interfaces", "formula": "Ga124La36H18N120O69", "method": "Quenched from the melt with the learned potential PET-MAD, and partly relaxed in r²SCAN with the channel's inner planes held. The barriers use this stack's line-up, HSE06 edges for the channel, and dielectric-dependent PBE0 edges for the vibrating glass. The channel is two mirrored halves, whose backs are capped with hydrogen and face each other across a gap.", "check_against_measurements": {"summary": "Barriers for holes were compared with 18 photoemission values from three groups, mostly of simple oxides on GaN. A change of insulator within one group's values was 0.63 eV off, against 1.03 eV for predicting no change, but among the metal oxides alone it was hardly better than predicting no change. Barriers for electrons failed the same check (1.6 eV off, no better than no change), and oxynitrides, the interface's own dipole and the other properties are unchecked.", "properties": {"barrier for holes": {"bar": "missed, with an error in a change of 0.63 eV, where 0.5 was allowed and predicting no change gives 1.03", "least_change_taken_as_resolved": "0.65 eV"}}, "failed": {"barrier for electrons": "an error in a change of 1.63 eV, against a bar of 0.50 and 1.60 for predicting no change"}}, "known_limit": "Against 12 measured cases on GaN and SiC, ten of this method's conduction edges were within about 0.8 eV, as often high as low. MgO's was about 3 eV too low, and that of an oxide of Al and Ti 1.5 eV too high. So a change in the barrier for electrons between insulators was no better than predicting none.", "caveats": ["By our own rule, a cell is partly crystallised if its cations' strongest Bragg peak is over half a perfect crystal's. Glassy ones have 0.15 to 0.4 of it, and some lie between.", "The hybrid's gaps of these glasses can miss those of real films by about 2 eV either way. Silica's is 9.9 eV against a measured 8.9 (Afanas'ev and Stesmans, 2000), and MgO's barriers on GaN are 2.3 eV for holes and 0.1 for electrons, against a measured 1.2 and 2.8 (Supardan and colleagues, 2019)."], "against_photoemission": "This very pair wasn't compared. In the check's La₂O₃ on GaN, the barrier for holes is 0.97 eV below one group's measured value. This design may miss by another amount.", "quench_ps": 13.8, "partly_crystallised": false, "strongest_bragg_peak_of_the_cations": 0.346, "barriers_ev": {"electrons": 1.375, "holes": 0.681}, "r2scan_gap_at_one_k_point_ev": 2.235, "largest_force_left_ev_angstrom": 0.121, "structure_from_learned_potential": {"lattice_angstrom": [[9.567, 5.524, 0.0], [-9.567, 5.524, 0.0], [0.0, 0.0, 48.876]], "sites_fractional": [["Ga", 0.9948, 0.4943, 0.5755], ["Ga", 0.1666, 0.8271, 0.5722], ["Ga", 0.9985, 0.9995, 0.5717], ["Ga", 0.1626, 0.3255, 0.5755], ["Ga", 0.334, 0.665, 0.5722], ["Ga", 0.3245, 0.1558, 0.5758], ["Ga", 0.499, 0.5013, 0.574], ["Ga", 0.6672, 0.8335, 0.5652], ["Ga", 0.4996, 0.0022, 0.5712], ["Ga", 0.6603, 0.3308, 0.577], ["Ga", 0.8359, 0.6674, 0.5766], ["Ga", 0.8233, 0.1613, 0.5743], ["N", 0.1633, 0.6585, 0.5604], ["N", 0.3297, 0.9962, 0.5598], ["N", 0.1659, 0.1653, 0.5604], ["N", 0.3292, 0.4954, 0.5613], ["N", 0.4995, 0.8328, 0.5593], ["N", 0.4939, 0.3294, 0.5626], ["N", 0.6697, 0.6663, 0.5609], ["N", 0.8318, 0.001, 0.5591], ["N", 0.6641, 0.1705, 0.5604], ["N", 0.8284, 0.4977, 0.5627], ["N", 0.9997, 0.8303, 0.561], ["N", 0.9955, 0.3272, 0.5622], ["Ga", 0.1653, 0.6649, 0.5206], ["Ga", 0.3322, 0.0003, 0.5204], ["Ga", 0.1679, 0.1676, 0.5209], ["Ga", 0.3323, 0.4984, 0.5211], ["Ga", 0.4981, 0.8333, 0.5192], ["Ga", 0.4993, 0.3317, 0.522], ["Ga", 0.6676, 0.6642, 0.5201], ["Ga", 0.8353, 0.0026, 0.5193], ["Ga", 0.6672, 0.1686, 0.5208], ["Ga", 0.8325, 0.4992, 0.5221], ["Ga", 0.9996, 0.8322, 0.5209], ["Ga", 0.0001, 0.333, 0.5217], ["N", 0.0, 0.5, 0.5078], ["N", 0.1667, 0.8333, 0.5078], ["N", 0.0, 0.0, 0.5078], ["N", 0.1667, 0.3333, 0.5078], ["N", 0.3333, 0.6667, 0.5078], ["N", 0.3333, 0.1667, 0.5078], ["N", 0.5, 0.5, 0.5078], ["N", 0.6667, 0.8333, 0.5078], ["N", 0.5, 0.0, 0.5078], ["N", 0.6667, 0.3333, 0.5078], ["N", 0.8333, 0.6667, 0.5078], ["N", 0.8333, 0.1667, 0.5078], ["Ga", 0.0, 0.5, 0.4678], ["Ga", 0.1667, 0.8333, 0.4678], ["Ga", 0.0, 0.0, 0.4678], ["Ga", 0.1667, 0.3333, 0.4678], ["Ga", 0.3333, 0.6667, 0.4678], ["Ga", 0.3333, 0.1667, 0.4678], ["Ga", 0.5, 0.5, 0.4678], ["Ga", 0.6667, 0.8333, 0.4678], ["Ga", 0.5, 0.0, 0.4678], ["Ga", 0.6667, 0.3333, 0.4678], ["Ga", 0.8333, 0.6667, 0.4678], ["Ga", 0.8333, 0.1667, 0.4678], ["N", 0.1667, 0.6667, 0.4547], ["N", 0.3333, 1.0, 0.4547], ["N", 0.1667, 0.1667, 0.4547], ["N", 0.3333, 0.5, 0.4547], ["N", 0.5, 0.8333, 0.4547], ["N", 0.5, 0.3333, 0.4547], ["N", 0.6667, 0.6667, 0.4547], ["N", 0.8333, 1.0, 0.4547], ["N", 0.6667, 0.1667, 0.4547], ["N", 0.8333, 0.5, 0.4547], ["N", 0.0, 0.8333, 0.4547], ["N", 1.0, 0.3333, 0.4547], ["Ga", 0.1667, 0.6667, 0.4146], ["Ga", 0.3333, 1.0, 0.4146], ["Ga", 0.1667, 0.1667, 0.4146], ["Ga", 0.3333, 0.5, 0.4146], ["Ga", 0.5, 0.8333, 0.4146], ["Ga", 0.5, 0.3333, 0.4146], ["Ga", 0.6667, 0.6667, 0.4146], ["Ga", 0.8333, 1.0, 0.4146], ["Ga", 0.6667, 0.1667, 0.4146], ["Ga", 0.8333, 0.5, 0.4146], ["Ga", 0.0, 0.8333, 0.4146], ["Ga", 1.0, 0.3333, 0.4146], ["N", 0.0, 0.5, 0.4015], ["N", 0.1667, 0.8333, 0.4015], ["N", 0.0, 0.0, 0.4015], ["N", 0.1667, 0.3333, 0.4015], ["N", 0.3333, 0.6667, 0.4015], ["N", 0.3333, 0.1667, 0.4015], ["N", 0.5, 0.5, 0.4015], ["N", 0.6667, 0.8333, 0.4015], ["N", 0.5, 0.0, 0.4015], ["N", 0.6667, 0.3333, 0.4015], ["N", 0.8333, 0.6667, 0.4015], ["N", 0.8333, 0.1667, 0.4015], ["Ga", 0.0, 0.5, 0.3615], ["Ga", 0.1667, 0.8333, 0.3615], ["Ga", 0.0, 0.0, 0.3615], ["Ga", 0.1667, 0.3333, 0.3615], ["Ga", 0.3333, 0.6667, 0.3615], ["Ga", 0.3333, 0.1667, 0.3615], ["Ga", 0.5, 0.5, 0.3615], ["Ga", 0.6667, 0.8333, 0.3615], ["Ga", 0.5, 0.0, 0.3615], ["Ga", 0.6667, 0.3333, 0.3615], ["Ga", 0.8333, 0.6667, 0.3615], ["Ga", 0.8333, 0.1667, 0.3615], ["N", 0.1667, 0.6667, 0.3484], ["N", 0.3333, 1.0, 0.3484], ["N", 0.1667, 0.1667, 0.3484], ["N", 0.3333, 0.5, 0.3484], ["N", 0.5, 0.8333, 0.3484], ["N", 0.5, 0.3333, 0.3484], ["N", 0.6667, 0.6667, 0.3484], ["N", 0.8333, 1.0, 0.3484], ["N", 0.6667, 0.1667, 0.3484], ["N", 0.8333, 0.5, 0.3484], ["N", 0.0, 0.8333, 0.3484], ["N", 1.0, 0.3333, 0.3484], ["H", 0.3333, 1.0, 0.3275], ["H", 0.1667, 0.1667, 0.3275], ["H", 0.3333, 0.5, 0.3275], ["H", 0.5, 0.8333, 0.3275], ["H", 0.6667, 0.6667, 0.3275], ["H", 0.6667, 0.1667, 0.3275], ["H", 0.8333, 0.5, 0.3275], ["H", 0.0, 0.8333, 0.3275], ["H", 1.0, 0.3333, 0.3275], ["Ga", 0.0078, 0.5029, 0.9992], ["Ga", 0.1642, 0.8307, 0.0096], ["Ga", 0.0019, 0.003, 0.9988], ["Ga", 0.1674, 0.3325, 0.9995], ["Ga", 0.3386, 0.6813, 0.9984], ["Ga", 0.3333, 0.17, 0.0011], ["Ga", 0.4989, 0.502, 0.9985], ["Ga", 0.6725, 0.8404, 0.0001], ["Ga", 0.5013, 0.0008, 0.0102], ["Ga", 0.6624, 0.3305, 0.998], ["Ga", 0.8325, 0.6641, 0.9946], ["Ga", 0.8389, 0.1706, 0.9988], ["N", 0.1699, 0.6678, 0.0147], ["N", 0.3327, 0.0, 0.0149], ["N", 0.167, 0.1669, 0.0138], ["N", 0.3332, 0.5074, 0.0116], ["N", 0.5046, 0.8357, 0.0149], ["N", 0.5012, 0.3362, 0.013], ["N", 0.6695, 0.6692, 0.0114], ["N", 0.8384, 0.0051, 0.0131], ["N", 0.6693, 0.1686, 0.0134], ["N", 0.8341, 0.499, 0.0106], ["N", 0.9967, 0.8315, 0.0124], ["N", 0.0021, 0.3348, 0.0132], ["Ga", 0.167, 0.6636, 0.0545], ["Ga", 0.333, 0.0019, 0.0557], ["Ga", 0.166, 0.1669, 0.0532], ["Ga", 0.3334, 0.5004, 0.0521], ["Ga", 0.5004, 0.8302, 0.0546], ["Ga", 0.5011, 0.3349, 0.0528], ["Ga", 0.6672, 0.6663, 0.0519], ["Ga", 0.8341, 0.0011, 0.0528], ["Ga", 0.671, 0.1708, 0.054], ["Ga", 0.8337, 0.5008, 0.0515], ["Ga", 0.9954, 0.8327, 0.0534], ["Ga", 0.0007, 0.3334, 0.0528], ["N", 0.0, 0.5, 0.0662], ["N", 0.1667, 0.8333, 0.0662], ["N", 0.0, 0.0, 0.0662], ["N", 0.1667, 0.3333, 0.0662], ["N", 0.3333, 0.6667, 0.0662], ["N", 0.3333, 0.1667, 0.0662], ["N", 0.5, 0.5, 0.0662], ["N", 0.6667, 0.8333, 0.0662], ["N", 0.5, 0.0, 0.0662], ["N", 0.6667, 0.3333, 0.0662], ["N", 0.8333, 0.6667, 0.0662], ["N", 0.8333, 0.1667, 0.0662], ["Ga", 0.0, 0.5, 0.1063], ["Ga", 0.1667, 0.8333, 0.1063], ["Ga", 0.0, 0.0, 0.1063], ["Ga", 0.1667, 0.3333, 0.1063], ["Ga", 0.3333, 0.6667, 0.1063], ["Ga", 0.3333, 0.1667, 0.1063], ["Ga", 0.5, 0.5, 0.1063], ["Ga", 0.6667, 0.8333, 0.1063], ["Ga", 0.5, 0.0, 0.1063], ["Ga", 0.6667, 0.3333, 0.1063], ["Ga", 0.8333, 0.6667, 0.1063], ["Ga", 0.8333, 0.1667, 0.1063], ["N", 0.1667, 0.6667, 0.1194], ["N", 0.3333, 1.0, 0.1194], ["N", 0.1667, 0.1667, 0.1194], ["N", 0.3333, 0.5, 0.1194], ["N", 0.5, 0.8333, 0.1194], ["N", 0.5, 0.3333, 0.1194], ["N", 0.6667, 0.6667, 0.1194], ["N", 0.8333, 1.0, 0.1194], ["N", 0.6667, 0.1667, 0.1194], ["N", 0.8333, 0.5, 0.1194], ["N", 0.0, 0.8333, 0.1194], ["N", 1.0, 0.3333, 0.1194], ["Ga", 0.1667, 0.6667, 0.1594], ["Ga", 0.3333, 1.0, 0.1594], ["Ga", 0.1667, 0.1667, 0.1594], ["Ga", 0.3333, 0.5, 0.1594], ["Ga", 0.5, 0.8333, 0.1594], ["Ga", 0.5, 0.3333, 0.1594], ["Ga", 0.6667, 0.6667, 0.1594], ["Ga", 0.8333, 1.0, 0.1594], ["Ga", 0.6667, 0.1667, 0.1594], ["Ga", 0.8333, 0.5, 0.1594], ["Ga", 0.0, 0.8333, 0.1594], ["Ga", 1.0, 0.3333, 0.1594], ["N", 0.0, 0.5, 0.1725], ["N", 0.1667, 0.8333, 0.1725], ["N", 0.0, 0.0, 0.1725], ["N", 0.1667, 0.3333, 0.1725], ["N", 0.3333, 0.6667, 0.1725], ["N", 0.3333, 0.1667, 0.1725], ["N", 0.5, 0.5, 0.1725], ["N", 0.6667, 0.8333, 0.1725], ["N", 0.5, 0.0, 0.1725], ["N", 0.6667, 0.3333, 0.1725], ["N", 0.8333, 0.6667, 0.1725], ["N", 0.8333, 0.1667, 0.1725], ["Ga", 0.0, 0.5, 0.2126], ["Ga", 0.1667, 0.8333, 0.2126], ["Ga", 0.0, 0.0, 0.2126], ["Ga", 0.1667, 0.3333, 0.2126], ["Ga", 0.3333, 0.6667, 0.2126], ["Ga", 0.3333, 0.1667, 0.2126], ["Ga", 0.5, 0.5, 0.2126], ["Ga", 0.6667, 0.8333, 0.2126], ["Ga", 0.5, 0.0, 0.2126], ["Ga", 0.6667, 0.3333, 0.2126], ["Ga", 0.8333, 0.6667, 0.2126], ["Ga", 0.8333, 0.1667, 0.2126], ["N", 0.1667, 0.6667, 0.2256], ["N", 0.3333, 1.0, 0.2256], ["N", 0.1667, 0.1667, 0.2256], ["N", 0.3333, 0.5, 0.2256], ["N", 0.5, 0.8333, 0.2256], ["N", 0.5, 0.3333, 0.2256], ["N", 0.6667, 0.6667, 0.2256], ["N", 0.8333, 1.0, 0.2256], ["N", 0.6667, 0.1667, 0.2256], ["N", 0.8333, 0.5, 0.2256], ["N", 0.0, 0.8333, 0.2256], ["N", 1.0, 0.3333, 0.2256], ["H", 0.3333, 1.0, 0.2465], ["H", 0.1667, 0.1667, 0.2465], ["H", 0.3333, 0.5, 0.2465], ["H", 0.5, 0.8333, 0.2465], ["H", 0.6667, 0.6667, 0.2465], ["H", 0.6667, 0.1667, 0.2465], ["H", 0.8333, 0.5, 0.2465], ["H", 0.0, 0.8333, 0.2465], ["H", 1.0, 0.3333, 0.2465], ["O", 0.0519, 0.5215, 0.9629], ["La", 0.4276, 0.3326, 0.6364], ["O", 0.3009, 0.6885, 0.8506], ["O", 0.4064, 0.0253, 0.9209], ["O", 0.4536, 0.2401, 0.8661], ["O", 0.8353, 0.1831, 0.9613], ["O", 0.6681, 0.8703, 0.9634], ["La", 0.457, 0.4596, 0.8636], ["Ga", 0.7515, 0.952, 0.7963], ["O", 0.7788, 0.1182, 0.6105], ["La", 0.7393, 0.9907, 0.8746], ["La", 0.3243, 0.2841, 0.803], ["La", 0.7072, 0.3133, 0.8704], ["O", 0.8319, 0.6674, 0.9572], ["O", 0.9276, 0.1009, 0.7919], ["O", 0.2615, 0.3792, 0.7671], ["O", 0.6015, 0.8191, 0.6925], ["O", 0.6264, 0.1327, 0.7277], ["O", 0.5139, 0.5316, 0.6109], ["O", 0.8519, 0.6813, 0.6146], ["O", 0.4115, 0.6842, 0.7425], ["La", 0.0477, 0.8815, 0.636], ["O", 0.0578, 0.4623, 0.8092], ["La", 0.1259, 0.0356, 0.8698], ["O", 0.6423, 0.2917, 0.961], ["O", 0.7039, 0.4337, 0.9087], ["O", 0.9788, 0.3302, 0.7532], ["La", 0.002, 0.1529, 0.9309], ["La", 0.8423, 0.8219, 0.7025], ["O", 0.5022, 0.1957, 0.8092], ["La", 0.1884, 0.5092, 0.6364], ["O", 0.6311, 0.0195, 0.7847], ["La", 0.595, 0.1155, 0.6469], ["O", 0.0107, 0.9955, 0.9617], ["O", 0.8378, 0.4682, 0.7006], ["O", 0.5157, 0.2458, 0.6694], ["O", 0.2293, 0.2883, 0.8446], ["La", 0.8597, 0.3911, 0.9368], ["La", 0.6561, 0.7051, 0.9352], ["La", 0.1781, 0.5419, 0.7662], ["La", 0.5231, 0.5641, 0.7604], ["O", 0.3801, 0.8616, 0.6598], ["O", 0.3586, 0.6897, 0.61], ["O", 0.9455, 0.511, 0.8659], ["O", 0.1238, 0.6787, 0.7301], ["O", 0.7481, 0.177, 0.9054], ["O", 0.1206, 0.8275, 0.8988], ["La", 0.8559, 0.2679, 0.7111], ["La", 0.3568, 0.698, 0.6948], ["O", 0.984, 0.7328, 0.6756], ["O", 0.8346, 0.2249, 0.843], ["La", 0.0595, 0.3587, 0.8629], ["O", 0.0757, 0.3914, 0.9105], ["O", 0.2626, 0.9442, 0.8436], ["O", 0.3852, 0.5543, 0.6641], ["La", 0.1702, 0.9388, 0.9417], ["La", 0.2661, 0.5221, 0.9394], ["Ga", 0.4341, 0.1024, 0.8418], ["La", 0.4621, 0.2989, 0.9324], ["O", 0.643, 0.325, 0.6154], ["O", 0.6716, 0.6212, 0.7241], ["O", 0.7038, 0.8049, 0.7728], ["O", 0.809, 0.8362, 0.8994], ["La", 0.7627, 0.6883, 0.8193], ["O", 0.2559, 0.7706, 0.7899], ["O", 0.5317, 0.0133, 0.8542], ["La", 0.8541, 0.2728, 0.7977], ["O", 0.3548, 0.7383, 0.9626], ["O", 0.1076, 0.5408, 0.6789], ["O", 0.0184, 0.9266, 0.7336], ["O", 0.9559, 0.8009, 0.8484], ["O", 0.5057, 0.5171, 0.8093], ["La", 0.8775, 0.6714, 0.8897], ["O", 0.1746, 0.8067, 0.6101], ["O", 0.8612, 0.056, 0.7219], ["O", 0.1668, 0.3175, 0.9621], ["La", 0.9382, 0.1352, 0.6385], ["O", 0.4869, 0.4956, 0.961], ["La", 0.4479, 0.8354, 0.8188], ["O", 0.6903, 0.5413, 0.856], ["La", 0.6309, 0.9202, 0.7365], ["O", 0.9894, 0.4842, 0.6133], ["O", 0.9771, 0.9976, 0.6083], ["O", 0.4876, 0.9916, 0.6082], ["La", 0.5936, 0.0205, 0.9421], ["O", 0.1889, 0.1163, 0.9137], ["La", 0.3471, 0.8562, 0.888], ["La", 0.0845, 0.6804, 0.8318], ["O", 0.6846, 0.8644, 0.8295], ["O", 0.4364, 0.4996, 0.9071], ["La", 0.8284, 0.4972, 0.6433], ["O", 0.9348, 0.6708, 0.7945], ["O", 0.2371, 0.0771, 0.7731], ["O", 0.5135, 0.3381, 0.7515], ["O", 0.5498, 0.8623, 0.9067], ["Ga", 0.0207, 0.6217, 0.6984], ["La", 0.6091, 0.4078, 0.7056], ["La", 0.0581, 0.1403, 0.7521], ["O", 0.9809, 0.1288, 0.8794], ["Ga", 0.3423, 0.8386, 0.6235], ["O", 0.3013, 0.1312, 0.6131], ["La", 0.4745, 0.1298, 0.7641], ["La", 0.0952, 0.8248, 0.7639], ["O", 0.8664, 0.9132, 0.6587], ["La", 0.6141, 0.7053, 0.6457], ["O", 0.3335, 0.1382, 0.965], ["O", 0.8206, 0.2301, 0.6644], ["O", 0.1581, 0.3148, 0.6141], ["O", 0.6558, 0.5453, 0.6631]]}, "structure_after_r2scan": {"lattice_angstrom": [[9.567, 5.524, 0.0], [-9.567, 5.524, 0.0], [0.0, 0.0, 48.876]], "sites_fractional": [["Ga", 0.9952, 0.4943, 0.5757], ["Ga", 0.1666, 0.8275, 0.5725], ["Ga", 0.9987, 0.9996, 0.5721], ["Ga", 0.1624, 0.3249, 0.5759], ["Ga", 0.3338, 0.665, 0.5726], ["Ga", 0.325, 0.1563, 0.5762], ["Ga", 0.4988, 0.5015, 0.5743], ["Ga", 0.6672, 0.8338, 0.566], ["Ga", 0.4996, 0.0022, 0.5716], ["Ga", 0.6603, 0.3307, 0.5774], ["Ga", 0.8359, 0.6671, 0.577], ["Ga", 0.8231, 0.1604, 0.5745], ["N", 0.1636, 0.6589, 0.5605], ["N", 0.3299, 0.9965, 0.56], ["N", 0.1661, 0.1652, 0.5606], ["N", 0.3288, 0.4954, 0.5614], ["N", 0.4994, 0.8328, 0.5595], ["N", 0.4943, 0.3298, 0.5627], ["N", 0.6697, 0.6665, 0.561], ["N", 0.832, 0.0006, 0.5591], ["N", 0.6641, 0.1702, 0.5606], ["N", 0.8287, 0.4974, 0.5627], ["N", 0.9997, 0.8304, 0.5611], ["N", 0.9955, 0.3267, 0.5623], ["Ga", 0.1653, 0.6649, 0.5209], ["Ga", 0.3322, 0.0004, 0.5207], ["Ga", 0.168, 0.1677, 0.5212], ["Ga", 0.332, 0.4983, 0.5214], ["Ga", 0.4982, 0.8333, 0.5196], ["Ga", 0.4993, 0.3317, 0.5223], ["Ga", 0.6677, 0.6643, 0.5205], ["Ga", 0.8352, 0.0025, 0.5196], ["Ga", 0.6672, 0.1687, 0.5211], ["Ga", 0.8324, 0.4991, 0.5224], ["Ga", 0.9996, 0.8322, 0.5212], ["Ga", 0.0001, 0.333, 0.522], ["N", 0.0, 0.5, 0.5078], ["N", 0.1667, 0.8333, 0.5078], ["N", 0.0, 0.0, 0.5078], ["N", 0.1667, 0.3333, 0.5078], ["N", 0.3333, 0.6667, 0.5078], ["N", 0.3333, 0.1667, 0.5078], ["N", 0.5, 0.5, 0.5078], ["N", 0.6667, 0.8333, 0.5078], ["N", 0.5, 0.0, 0.5078], ["N", 0.6667, 0.3333, 0.5078], ["N", 0.8333, 0.6667, 0.5078], ["N", 0.8333, 0.1667, 0.5078], ["Ga", 0.0, 0.5, 0.4678], ["Ga", 0.1667, 0.8333, 0.4678], ["Ga", 0.0, 0.0, 0.4678], ["Ga", 0.1667, 0.3333, 0.4678], ["Ga", 0.3333, 0.6667, 0.4678], ["Ga", 0.3333, 0.1667, 0.4678], ["Ga", 0.5, 0.5, 0.4678], ["Ga", 0.6667, 0.8333, 0.4678], ["Ga", 0.5, 0.0, 0.4678], ["Ga", 0.6667, 0.3333, 0.4678], ["Ga", 0.8333, 0.6667, 0.4678], ["Ga", 0.8333, 0.1667, 0.4678], ["N", 0.1667, 0.6667, 0.4547], ["N", 0.3333, 1.0, 0.4547], ["N", 0.1667, 0.1667, 0.4547], ["N", 0.3333, 0.5, 0.4547], ["N", 0.5, 0.8333, 0.4547], ["N", 0.5, 0.3333, 0.4547], ["N", 0.6667, 0.6667, 0.4547], ["N", 0.8333, 1.0, 0.4547], ["N", 0.6667, 0.1667, 0.4547], ["N", 0.8333, 0.5, 0.4547], ["N", 0.0, 0.8333, 0.4547], ["N", 1.0, 0.3333, 0.4547], ["Ga", 0.1667, 0.6667, 0.4146], ["Ga", 0.3333, 1.0, 0.4146], ["Ga", 0.1667, 0.1667, 0.4146], ["Ga", 0.3333, 0.5, 0.4146], ["Ga", 0.5, 0.8333, 0.4146], ["Ga", 0.5, 0.3333, 0.4146], ["Ga", 0.6667, 0.6667, 0.4146], ["Ga", 0.8333, 1.0, 0.4146], ["Ga", 0.6667, 0.1667, 0.4146], ["Ga", 0.8333, 0.5, 0.4146], ["Ga", 0.0, 0.8333, 0.4146], ["Ga", 1.0, 0.3333, 0.4146], ["N", 0.0, 0.5, 0.4015], ["N", 0.1667, 0.8333, 0.4015], ["N", 0.0, 0.0, 0.4015], ["N", 0.1667, 0.3333, 0.4015], ["N", 0.3333, 0.6667, 0.4015], ["N", 0.3333, 0.1667, 0.4015], ["N", 0.5, 0.5, 0.4015], ["N", 0.6667, 0.8333, 0.4015], ["N", 0.5, 0.0, 0.4015], ["N", 0.6667, 0.3333, 0.4015], ["N", 0.8333, 0.6667, 0.4015], ["N", 0.8333, 0.1667, 0.4015], ["Ga", 0.0, 0.5, 0.3615], ["Ga", 0.1667, 0.8333, 0.3615], ["Ga", 0.0, 0.0, 0.3615], ["Ga", 0.1667, 0.3333, 0.3615], ["Ga", 0.3333, 0.6667, 0.3615], ["Ga", 0.3333, 0.1667, 0.3615], ["Ga", 0.5, 0.5, 0.3615], ["Ga", 0.6667, 0.8333, 0.3615], ["Ga", 0.5, 0.0, 0.3615], ["Ga", 0.6667, 0.3333, 0.3615], ["Ga", 0.8333, 0.6667, 0.3615], ["Ga", 0.8333, 0.1667, 0.3615], ["N", 0.1667, 0.6667, 0.3484], ["N", 0.3333, 1.0, 0.3484], ["N", 0.1667, 0.1667, 0.3484], ["N", 0.3333, 0.5, 0.3484], ["N", 0.5, 0.8333, 0.3484], ["N", 0.5, 0.3333, 0.3484], ["N", 0.6667, 0.6667, 0.3484], ["N", 0.8333, 1.0, 0.3484], ["N", 0.6667, 0.1667, 0.3484], ["N", 0.8333, 0.5, 0.3484], ["N", 0.0, 0.8333, 0.3484], ["N", 1.0, 0.3333, 0.3484], ["H", 0.3333, 1.0, 0.3275], ["H", 0.1667, 0.1667, 0.3275], ["H", 0.3333, 0.5, 0.3275], ["H", 0.5, 0.8333, 0.3275], ["H", 0.6667, 0.6667, 0.3275], ["H", 0.6667, 0.1667, 0.3275], ["H", 0.8333, 0.5, 0.3275], ["H", 0.0, 0.8333, 0.3275], ["H", 1.0, 0.3333, 0.3275], ["Ga", 0.0078, 0.5035, 0.9989], ["Ga", 0.1651, 0.8307, 0.0088], ["Ga", 0.0025, 0.0039, 0.9985], ["Ga", 0.1677, 0.3333, 0.9992], ["Ga", 0.3388, 0.68, 0.9985], ["Ga", 0.3339, 0.1712, 0.0008], ["Ga", 0.4996, 0.5023, 0.9983], ["Ga", 0.6728, 0.8408, 0.9999], ["Ga", 0.5011, 0.0003, 0.0092], ["Ga", 0.663, 0.3308, 0.9977], ["Ga", 0.8326, 0.6645, 0.9946], ["Ga", 0.8395, 0.171, 0.9985], ["N", 0.1702, 0.668, 0.0147], ["N", 0.3331, 0.0006, 0.0147], ["N", 0.1675, 0.1678, 0.0137], ["N", 0.3337, 0.5068, 0.0118], ["N", 0.5048, 0.8358, 0.0149], ["N", 0.502, 0.3366, 0.013], ["N", 0.6699, 0.6698, 0.0115], ["N", 0.839, 0.0056, 0.0131], ["N", 0.6693, 0.1682, 0.0132], ["N", 0.8343, 0.4993, 0.0108], ["N", 0.9979, 0.8323, 0.0122], ["N", 0.0025, 0.3355, 0.0131], ["Ga", 0.1669, 0.6636, 0.0542], ["Ga", 0.3331, 0.0019, 0.0552], ["Ga", 0.1659, 0.1671, 0.0529], ["Ga", 0.3334, 0.5003, 0.0518], ["Ga", 0.5006, 0.8305, 0.0543], ["Ga", 0.5013, 0.3351, 0.0525], ["Ga", 0.6672, 0.6664, 0.0516], ["Ga", 0.8342, 0.0013, 0.0525], ["Ga", 0.6709, 0.1706, 0.0535], ["Ga", 0.8336, 0.5007, 0.0512], ["Ga", 0.9955, 0.8327, 0.053], ["Ga", 0.0008, 0.3335, 0.0525], ["N", 0.0, 0.5, 0.0662], ["N", 0.1667, 0.8333, 0.0662], ["N", 0.0, 0.0, 0.0662], ["N", 0.1667, 0.3333, 0.0662], ["N", 0.3333, 0.6667, 0.0662], ["N", 0.3333, 0.1667, 0.0662], ["N", 0.5, 0.5, 0.0662], ["N", 0.6667, 0.8333, 0.0662], ["N", 0.5, 0.0, 0.0662], ["N", 0.6667, 0.3333, 0.0662], ["N", 0.8333, 0.6667, 0.0662], ["N", 0.8333, 0.1667, 0.0662], ["Ga", 0.0, 0.5, 0.1063], ["Ga", 0.1667, 0.8333, 0.1063], ["Ga", 0.0, 0.0, 0.1063], ["Ga", 0.1667, 0.3333, 0.1063], ["Ga", 0.3333, 0.6667, 0.1063], ["Ga", 0.3333, 0.1667, 0.1063], ["Ga", 0.5, 0.5, 0.1063], ["Ga", 0.6667, 0.8333, 0.1063], ["Ga", 0.5, 0.0, 0.1063], ["Ga", 0.6667, 0.3333, 0.1063], ["Ga", 0.8333, 0.6667, 0.1063], ["Ga", 0.8333, 0.1667, 0.1063], ["N", 0.1667, 0.6667, 0.1194], ["N", 0.3333, 1.0, 0.1194], ["N", 0.1667, 0.1667, 0.1194], ["N", 0.3333, 0.5, 0.1194], ["N", 0.5, 0.8333, 0.1194], ["N", 0.5, 0.3333, 0.1194], ["N", 0.6667, 0.6667, 0.1194], ["N", 0.8333, 1.0, 0.1194], ["N", 0.6667, 0.1667, 0.1194], ["N", 0.8333, 0.5, 0.1194], ["N", 0.0, 0.8333, 0.1194], ["N", 1.0, 0.3333, 0.1194], ["Ga", 0.1667, 0.6667, 0.1594], ["Ga", 0.3333, 1.0, 0.1594], ["Ga", 0.1667, 0.1667, 0.1594], ["Ga", 0.3333, 0.5, 0.1594], ["Ga", 0.5, 0.8333, 0.1594], ["Ga", 0.5, 0.3333, 0.1594], ["Ga", 0.6667, 0.6667, 0.1594], ["Ga", 0.8333, 1.0, 0.1594], ["Ga", 0.6667, 0.1667, 0.1594], ["Ga", 0.8333, 0.5, 0.1594], ["Ga", 0.0, 0.8333, 0.1594], ["Ga", 1.0, 0.3333, 0.1594], ["N", 0.0, 0.5, 0.1725], ["N", 0.1667, 0.8333, 0.1725], ["N", 0.0, 0.0, 0.1725], ["N", 0.1667, 0.3333, 0.1725], ["N", 0.3333, 0.6667, 0.1725], ["N", 0.3333, 0.1667, 0.1725], ["N", 0.5, 0.5, 0.1725], ["N", 0.6667, 0.8333, 0.1725], ["N", 0.5, 0.0, 0.1725], ["N", 0.6667, 0.3333, 0.1725], ["N", 0.8333, 0.6667, 0.1725], ["N", 0.8333, 0.1667, 0.1725], ["Ga", 0.0, 0.5, 0.2126], ["Ga", 0.1667, 0.8333, 0.2126], ["Ga", 0.0, 0.0, 0.2126], ["Ga", 0.1667, 0.3333, 0.2126], ["Ga", 0.3333, 0.6667, 0.2126], ["Ga", 0.3333, 0.1667, 0.2126], ["Ga", 0.5, 0.5, 0.2126], ["Ga", 0.6667, 0.8333, 0.2126], ["Ga", 0.5, 0.0, 0.2126], ["Ga", 0.6667, 0.3333, 0.2126], ["Ga", 0.8333, 0.6667, 0.2126], ["Ga", 0.8333, 0.1667, 0.2126], ["N", 0.1667, 0.6667, 0.2256], ["N", 0.3333, 1.0, 0.2256], ["N", 0.1667, 0.1667, 0.2256], ["N", 0.3333, 0.5, 0.2256], ["N", 0.5, 0.8333, 0.2256], ["N", 0.5, 0.3333, 0.2256], ["N", 0.6667, 0.6667, 0.2256], ["N", 0.8333, 1.0, 0.2256], ["N", 0.6667, 0.1667, 0.2256], ["N", 0.8333, 0.5, 0.2256], ["N", 0.0, 0.8333, 0.2256], ["N", 1.0, 0.3333, 0.2256], ["H", 0.3333, 1.0, 0.2465], ["H", 0.1667, 0.1667, 0.2465], ["H", 0.3333, 0.5, 0.2465], ["H", 0.5, 0.8333, 0.2465], ["H", 0.6667, 0.6667, 0.2465], ["H", 0.6667, 0.1667, 0.2465], ["H", 0.8333, 0.5, 0.2465], ["H", 0.0, 0.8333, 0.2465], ["H", 1.0, 0.3333, 0.2465], ["O", 0.0509, 0.5253, 0.9628], ["La", 0.4287, 0.3352, 0.6373], ["O", 0.3022, 0.6896, 0.8507], ["O", 0.406, 0.0239, 0.9217], ["O", 0.4551, 0.2373, 0.8668], ["O", 0.838, 0.1851, 0.9612], ["O", 0.6676, 0.8701, 0.9635], ["La", 0.4594, 0.4579, 0.8637], ["Ga", 0.7536, 0.955, 0.7957], ["O", 0.7755, 0.1121, 0.6104], ["La", 0.742, 0.9916, 0.874], ["La", 0.3279, 0.288, 0.8028], ["La", 0.7101, 0.316, 0.8695], ["O", 0.8303, 0.667, 0.9574], ["O", 0.9301, 0.1029, 0.7915], ["O", 0.2656, 0.3832, 0.7664], ["O", 0.5997, 0.8207, 0.6916], ["O", 0.6305, 0.1391, 0.7277], ["O", 0.5131, 0.5328, 0.611], ["O", 0.8519, 0.68, 0.6147], ["O", 0.4143, 0.6897, 0.7421], ["La", 0.0451, 0.8795, 0.6364], ["O", 0.0599, 0.4656, 0.809], ["La", 0.1284, 0.0387, 0.8692], ["O", 0.6442, 0.2929, 0.961], ["O", 0.7056, 0.4348, 0.9084], ["O", 0.982, 0.3336, 0.7527], ["La", 0.0041, 0.1557, 0.9301], ["La", 0.8441, 0.8236, 0.7031], ["O", 0.5054, 0.2013, 0.8096], ["La", 0.1888, 0.5086, 0.6368], ["O", 0.6317, 0.021, 0.7844], ["La", 0.591, 0.114, 0.6477], ["O", 0.0103, 0.997, 0.9616], ["O", 0.8406, 0.4713, 0.7003], ["O", 0.5103, 0.2419, 0.67], ["O", 0.2328, 0.2903, 0.8446], ["La", 0.8614, 0.392, 0.936], ["La", 0.6554, 0.7053, 0.9346], ["La", 0.1804, 0.5452, 0.7661], ["La", 0.5249, 0.5678, 0.7602], ["O", 0.3786, 0.8613, 0.66], ["O", 0.3573, 0.6899, 0.6103], ["O", 0.9487, 0.514, 0.8662], ["O", 0.1289, 0.6823, 0.7295], ["O", 0.7504, 0.1773, 0.9053], ["O", 0.1228, 0.8307, 0.8985], ["La", 0.8598, 0.271, 0.7109], ["La", 0.3566, 0.6968, 0.695], ["O", 0.9864, 0.7341, 0.6756], ["O", 0.8366, 0.2266, 0.8426], ["La", 0.0621, 0.3613, 0.8622], ["O", 0.0784, 0.3942, 0.9104], ["O", 0.2628, 0.9472, 0.8432], ["O", 0.3822, 0.548, 0.6644], ["La", 0.1712, 0.9424, 0.9409], ["La", 0.2692, 0.5242, 0.9385], ["Ga", 0.4357, 0.1029, 0.8416], ["La", 0.464, 0.2988, 0.9317], ["O", 0.6432, 0.3245, 0.6156], ["O", 0.6695, 0.6203, 0.7232], ["O", 0.7066, 0.8088, 0.772], ["O", 0.8101, 0.8379, 0.8997], ["La", 0.7644, 0.6897, 0.8188], ["O", 0.2595, 0.773, 0.7899], ["O", 0.5326, 0.0133, 0.8535], ["La", 0.8573, 0.2757, 0.7973], ["O", 0.3551, 0.7356, 0.9629], ["O", 0.107, 0.5382, 0.6786], ["O", 0.0232, 0.9307, 0.7332], ["O", 0.9568, 0.8035, 0.8482], ["O", 0.5065, 0.5231, 0.8091], ["La", 0.8788, 0.6736, 0.8892], ["O", 0.1739, 0.808, 0.6102], ["O", 0.8643, 0.0596, 0.7212], ["O", 0.1685, 0.3211, 0.962], ["La", 0.9355, 0.1343, 0.6388], ["O", 0.4886, 0.495, 0.9611], ["La", 0.4509, 0.832, 0.8186], ["O", 0.6927, 0.5389, 0.8551], ["La", 0.6334, 0.9245, 0.7362], ["O", 0.9907, 0.4845, 0.6133], ["O", 0.977, 0.9982, 0.6085], ["O", 0.4865, 0.9907, 0.6084], ["La", 0.5964, 0.022, 0.9412], ["O", 0.1936, 0.1212, 0.9136], ["La", 0.3495, 0.8601, 0.8873], ["La", 0.0872, 0.6845, 0.8317], ["O", 0.6897, 0.8666, 0.829], ["O", 0.4411, 0.5043, 0.9074], ["La", 0.8283, 0.494, 0.6441], ["O", 0.9392, 0.6762, 0.7941], ["O", 0.2398, 0.0805, 0.7728], ["O", 0.5185, 0.3422, 0.7521], ["O", 0.5506, 0.8638, 0.9065], ["Ga", 0.0239, 0.623, 0.6982], ["La", 0.6102, 0.4055, 0.7063], ["La", 0.0616, 0.144, 0.7519], ["O", 0.9832, 0.1311, 0.8792], ["Ga", 0.3408, 0.8387, 0.6238], ["O", 0.304, 0.1342, 0.6134], ["La", 0.4777, 0.1318, 0.7646], ["La", 0.1005, 0.8292, 0.7637], ["O", 0.8673, 0.9137, 0.6588], ["La", 0.6148, 0.7041, 0.6467], ["O", 0.3354, 0.1395, 0.9651], ["O", 0.8196, 0.2341, 0.6637], ["O", 0.1577, 0.3135, 0.6143], ["O", 0.6528, 0.5396, 0.6629]]}, "definitions": "The barrier for holes is the channel's valence edge less the insulator's, and that for electrons is the insulator's conduction edge less the channel's. By our own rule, the glass's valence edge passes over one filled level for every 20 anions, which in oxides usually puts it 0.2 to 0.7 eV under the highest, and with nitrogen can put it further. Its conduction edge passes over up to as many empty levels that are spread over fewer than ten atoms.", "run_times": ["r²SCAN and HSE06 on the channel's crystal (4 atoms): 11 s on 16 vCPUs (Intel Xeon).", "melt, quench and vibrations of the glass with PET-MAD, 6 runs (95 atoms): 1,772 to 2,278 s each on 4 vCPUs (AMD EPYC, Intel Xeon).", "r²SCAN relaxation of the glass in the DFT code, 6 runs (95 atoms): 140 to 1,035 s each on 16 vCPUs (AMD EPYC).", "levels of the glass in the DFT code, once with HSE06 and twice with dielectric-dependent PBE0, 6 runs (95 atoms): 300 to 562 s each on 16 vCPUs (AMD EPYC, Intel Xeon).", "melt and quench of the insulator on the channel with PET-MAD, 10 runs (277 atoms): 1,305 to 1,828 s each on 16 vCPUs (AMD EPYC).", "r²SCAN relaxation of the stack in the DFT code, 10 runs (367 atoms): 391 to 1,354 s each on 16 vCPUs (AMD EPYC, Intel Xeon)."]}